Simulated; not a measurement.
{"title": "HCl splitting its H–Cl bond, from starts over GaCl and N, on GaN(0001), with three Cl for every four top Ga atoms, at site 2", "sort": "a cation's further halogenation", "process": "chemical etching, by neutral molecules or atoms in a vacuum, with no ions, light or solvent", "equation": "*GaCl + HCl(g) → *GaCl–Cl + H (on 1 N), where Cl115 is shared with Ga92 and Ga95", "notation": "A star marks an atom that is bound to the rest of the solid, a dot a dangling bond, and (g) one molecule or atom in the gas. A cation is written with every halogen that touches it, shared ones included, and without its other anions, so that isn't its valence.", "surface": "GaN(0001), with three Cl for every four top Ga atoms.", "molecules": ["HCl, hydrogen chloride"], "series": [{"series": "A molecule parts over two of the surface's atoms (the proton's relay: none; the surface: GaN(0001), with three Cl for every four top Ga atoms; the site: 2; the cation's halogens: Cl; the atoms to which its halves are drawn: Ga and N)", "what_changes": "the etchant", "here": "HCl"}, {"series": "A molecule parts over two of the surface's atoms (the etchant: HX; the proton's relay: none; the surface: GaN(0001), with three X for every four top Ga atoms; the site: 2; the cation's halogens: X; the atoms to which its halves are drawn: Ga and N)", "what_changes": "the halogen X", "here": "Cl"}], "method": {"slab": "The slab was cut from the bulk crystal, with 4 bilayers, and H on three in four of the back's N atoms, which fills its bands. The lowest 2 bilayers and those H are held. The best arrangements from annealing with the learned potential PET-MAD-S were at most 0.01 eV lower in DFT. For this record DFT relaxed all but the 57 held atoms of the slab's 114 (Ga₄₈N₄₈H₉Cl₉), in a periodic cell of 11.01 by 11.01 Å at 120° (1.05 nm²) that is 27.5 Å high.", "dft": "Plane-wave PAW DFT, with a cutoff of 510 eV (around which the plane waves fade out), a 2×2 mesh of k-points shifted from Γ by 0.5 and 0.5 of a step, Gaussian smearing of 0.01 eV and a dipole correction. Each gas is one molecule in a box, at the same cutoff. Structures were converged on r²SCAN+rVV10's own forces, to 0.03 eV/Å unless a doubt says otherwise, by our optimiser, in which a learned potential only chooses the next point. Each energy is then a single point with a search for lower electronic states, magnetic ones included. The values in HSE06-D3(BJ), rev-vdW-DF2, RPBE and ωB97M-V are such single points on r²SCAN+rVV10's structures, and not those methods' own minima or saddles. RPBE has no dispersion term, so can put a state that dispersion binds, as it does a large adsorbed molecule, far too high.", "search": "Paths were searched with the potential PET-MAD (PET-MAD-S 1.6, learned from r²SCAN without spin), with D3(BJ) added. From 3 choices of reacting atoms it relaxed 112 poses with the bonds half made, tried to climb from 16 of them to saddles, and drove the bonds from 10 other starts, and found 17 paths, repeats included. 5 of the lowest paths were then tried in DFT. The record gives one that runs downhill from the gas if there is one, and otherwise the lowest, preferring those without side reactions. Each saddle has a negative curvature in DFT, and was followed down on both sides. A lower path, or another reaction altogether, may exist. Any barrier between the gas and the path's start wasn't searched for in DFT. Beside those counts, a second search from 40 new starts, with another learned potential, offered DFT two further paths.", "zero_point_terms": "They are harmonic, from the vibrations of 10 atoms at and around the reacting bonds, with all the others held.", "warnings": "The optimiser's points go through the program's interface for dynamics, which can warn of a trajectory's energy whenever the search jumps to an unrelated structure. A real change of electronic state at a given structure shows against its single point, and is then listed as a doubt."}, "known_errors": ["This sort of step hasn't been checked against measurements. Where 17 saddles from the same search were set against experiments, mostly for small molecules on silicon and metals, r²SCAN+rVV10's energy from the gas was off by 0.38 eV on average (70% of their mean size), and too low in 16.", "In a random 44 steps with a whole barrier, a harder search from another seed moved that by a mean 0.04 eV (3%), and lowered no highest saddle by over 0.05 eV, but in two it found only a barrier 0.3 or 0.5 eV (5 or 48%) higher. Of eight with a partial or stray path, it lowered one by 1.05 eV (75% of those barriers' mean). Of 11 with no barrier, it gave a saddle in one. ", "Energies are electronic ones, extrapolated to no smearing, with no zero-point, thermal or entropy terms and no spin–orbit coupling. They hold for this slab and coverage, and the slab's size wasn't varied for this case."], "doubts": ["Some of these results are doubtful; see the notes after them."], "reacting_bonds": {"mechanism_searched": "The molecule's Cl goes to Ga. Its H is drawn towards N, but may end elsewhere.", "site_and_mechanism": "over two bonded atoms", "bonds_to_form": ["Ga91–Cl115"], "bonds_to_break": ["Cl115–H116"], "pairs_that_the_search_drew_together": ["N79–H116"], "bonds_free_to_break_or_stay": ["Ga91–N79"]}, "outcome": "One saddle was found on the path.", "values": [{"quantity": "barrier, for a later part of the step", "definition": "The energy of the saddle less that of the adsorbed complex. The path itself starts 0.23 eV above the latter, and no barrier between those two was calculated.", "eV": {"r²SCAN+rVV10": 2.03, "HSE06-D3(BJ)": 2.05, "rev-vdW-DF2": 2.13, "RPBE": 2.98, "ωB97M-V": 2.25}, "agreement": "The slab's 4 methods with dispersion span 0.22 eV, or 11% of r²SCAN+rVV10's value.", "zero_point_term_to_add_eV": {"r²SCAN+rVV10": -0.05}}, {"quantity": "saddle's energy from the gas, for a later part of the step", "definition": "The energy of the saddle less that of the reactants apart. It's negative where the saddle lies below the gas's level.", "eV": {"r²SCAN+rVV10": 1.83, "HSE06-D3(BJ)": 1.83, "rev-vdW-DF2": 1.95, "RPBE": 3.03, "ωB97M-V": 2.06}, "agreement": "The slab's 4 methods with dispersion agree on the sign, and span 0.23 eV, or 13% of r²SCAN+rVV10's value. RPBE, without dispersion, has the same sign as r²SCAN+rVV10.", "zero_point_term_to_add_eV": {"r²SCAN+rVV10": -0.02}}, {"quantity": "reverse barrier, for a part of the step", "definition": "The energy of the saddle less that of the path's end.", "eV": {"r²SCAN+rVV10": 1.05, "HSE06-D3(BJ)": 1.06, "rev-vdW-DF2": 0.98, "RPBE": 1.01, "ωB97M-V": 1.13}, "agreement": "The slab's 4 methods with dispersion span 0.15 eV, or 14% of r²SCAN+rVV10's value.", "zero_point_term_to_add_eV": {"r²SCAN+rVV10": -0.17}}, {"quantity": "largest rise", "definition": "Each method's own largest rise from one state to a later one, between the reactants and the products, among the states that it calculated. In r²SCAN+rVV10 it's from the adsorbed complex to the saddle.", "eV": {"r²SCAN+rVV10": 2.03, "HSE06-D3(BJ)": 2.05, "rev-vdW-DF2": 2.13, "RPBE": 3.03, "ωB97M-V": 2.25}, "agreement": "The slab's 4 methods with dispersion span 0.22 eV, or 11% of r²SCAN+rVV10's value.", "zero_point_term_to_add_eV": {"r²SCAN+rVV10": -0.05}}, {"quantity": "adsorption energy", "definition": "The energy of the adsorbed complex less that of the reactants apart. It's negative where the gas binds, before it reacts. Only places near the reacting sites were searched.", "eV": {"r²SCAN+rVV10": -0.2, "HSE06-D3(BJ)": -0.22, "rev-vdW-DF2": -0.18, "RPBE": 0.05, "ωB97M-V": -0.2}, "agreement": "The slab's 4 methods with dispersion agree on the sign, and span 0.04 eV, or 20% of r²SCAN+rVV10's value. RPBE, without dispersion, has the opposite sign to r²SCAN+rVV10.", "zero_point_term_to_add_eV": {"r²SCAN+rVV10": 0.03}}, {"quantity": "reaction energy", "definition": "The energy of the path's end less that of the reactants apart. It's negative where the step releases energy. The product is the minimum in which this path ends, and may not be the lowest.", "eV": {"r²SCAN+rVV10": 0.77, "HSE06-D3(BJ)": 0.77, "rev-vdW-DF2": 0.97, "RPBE": 2.03, "ωB97M-V": 0.93}, "agreement": "The slab's 4 methods with dispersion agree on the sign, and span 0.20 eV, or 26% of r²SCAN+rVV10's value. RPBE, without dispersion, has the same sign as r²SCAN+rVV10.", "zero_point_term_to_add_eV": {"r²SCAN+rVV10": 0.16}}], "notes": ["A separate search over sites and conformers found no product of this equation alone that lies more than 0.05 eV below this path's."], "states": {"about": "All of these are r²SCAN+rVV10's, unless a key names another method. An atom's number is its place in the cell, and a bonded neighbour is any atom within about 1.3 times the sum of the covalent radii, which at a saddle can be a mere contact. Energies count from the surface before the step, with any arriving gas far away. An imaginary wavenumber is from DFT's curvature along a direction that the optimiser's model gave, so its size is a lower limit. Stiff vibrations are the harmonic ones above 1300 cm⁻¹, of the atoms around the reacting bonds alone. A slab's gap and edges are those of the whole thin slab at its k-points, surface states and underside included, so they aren't the material's own. Those points omit Γ, so they can overstate even the slab's gap, and serve only to compare states. Where a molecule has no bound empty level, its LUMO is a state of its box. The dipole is the whole cell's, and is positive where its positive end is on top.", "in_order": [{"state": "the surface before the step", "is": "a minimum", "lengths_Å": {"Ga91–N79": 1.95}, "bonded_neighbours_Å": {"N79": "Ga67 1.93, Ga89 1.94, Ga91 1.95, Ga92 1.98", "Ga91": "N82 1.94, N79 1.95, N78 1.97, Cl110 2.17"}, "bader_charges_e": {"N79": -1.64, "Ga91": 1.66}, "gap_eV": {"r²SCAN+rVV10": 3.03, "HSE06-D3(BJ)": 3.75}, "band_edges_from_the_vacuum_eV": {"r²SCAN+rVV10": {"highest_filled": -7.92, "lowest_empty": -4.89}, "HSE06-D3(BJ)": {"highest_filled": -8.51, "lowest_empty": -4.75}}, "dipole_e_Å": -2.03}, {"state": "the arriving gas", "is": "a molecule of HCl", "lengths_Å": {"Cl115–H116": 1.28}, "stiff_vibrations_per_cm": [2972], "bonded_neighbours_Å": {"Cl115": "H116 1.28", "H116": "Cl115 1.28"}, "bader_charges_e": {"Cl115": -0.29, "H116": 0.29}, "homo_lumo_gap_eV": {"r²SCAN+rVV10": 7.77, "HSE06-D3(BJ)": 8.29}}, {"state": "the adsorbed complex", "is": "a minimum off the path, the lowest that was found with the gas whole, which may lie at another site", "energy_eV": -0.2, "lengths_Å": {"Cl115–H116": 1.29, "H116–Cl108": 2.58, "Cl115–Cl110": 3.59}, "stiff_vibrations_per_cm": [2880], "bonded_neighbours_Å": {"Cl108": "Ga88 2.18", "Cl110": "Ga90 2.29, Ga91 2.60", "Cl115": "H116 1.29", "H116": "Cl115 1.29"}, "bader_charges_e": {"Cl108": -0.62, "Cl110": -0.59, "Cl115": -0.32, "H116": 0.31, "sum over the atoms from the gas": -0.01}, "gap_eV": {"r²SCAN+rVV10": 3.04, "HSE06-D3(BJ)": 3.76}, "dipole_e_Å": -2.21, "other_bonds_since_the_reactants": "Ga86–Cl107, Ga86–Cl111, Ga90–Cl110, Ga91–Cl113 and Ga96–Cl112 formed, and Ga85–Cl108, Ga86–Cl106, Ga90–Cl107, Ga90–Cl111 and Ga92–Cl109 parted"}, {"state": "the path's start", "is": "a minimum", "energy_eV": 0.02, "lengths_Å": {"Ga91–Cl115": 5.28, "Cl115–H116": 1.29, "N79–H116": 4.69, "Ga91–N79": 1.94}, "other_bonds_since_the_reactants": "Ga86–Cl107, Ga87–Cl114, Ga89–Cl106, Ga93–Cl112, Ga94–Cl113 and Ga95–Cl107 formed, and Ga85–Cl108, Ga86–Cl106, Ga90–Cl107 and Ga93–Cl111 parted"}, {"state": "the saddle", "is": "a saddle", "energy_eV": 1.83, "lengths_Å": {"Ga91–Cl115": 2.98, "Cl115–H116": 1.51, "N79–H116": 1.42, "Ga91–N79": 2.02}, "angles_deg": {"H116–Cl115–Ga91": 40, "N79–Ga91–Cl115": 67}, "imaginary_wavenumber_per_cm": 921, "bonded_neighbours_Å": {"N79": "Ga89 1.99, Ga91 2.02, Ga92 2.08, Ga67 2.16", "Ga91": "N78 1.90, N82 1.91, N79 2.02, Cl110 2.28", "Cl115": "H116 1.51, Ga92 2.57", "H116": "Cl115 1.51"}, "bader_charges_e": {"N79": -1.59, "Ga91": 1.67, "Cl115": -0.49, "H116": 0.38, "sum over the atoms from the gas": -0.11}, "gap_eV": {"r²SCAN+rVV10": 3.02, "HSE06-D3(BJ)": 3.73}, "dipole_e_Å": -1.88, "other_bonds_since_the_reactants": "Ga85–Cl113, Ga86–Cl107, Ga86–Cl111, Ga89–Cl106, Ga90–Cl110, Ga92–Cl115, Ga93–Cl109, Ga93–Cl112 and 3 more formed, and Ga85–Cl108, Ga86–Cl106 and Ga90–Cl107 parted"}, {"state": "the path's end", "is": "a minimum", "energy_eV": 0.77, "lengths_Å": {"Ga91–Cl115": 2.76, "Cl115–H116": 2.73, "N79–H116": 1.01, "Ga91–N79": 1.97}, "stiff_vibrations_per_cm": [3544], "bonded_neighbours_Å": {"N79": "H116 1.01, Ga91 1.97, Ga89 1.97, Ga67 1.99", "Ga91": "N82 1.93, N78 1.94, N79 1.97, Cl110 2.30, Cl115 2.76", "Cl115": "Ga92 2.34, Ga95 2.61, Ga91 2.76", "H116": "N79 1.01"}, "bader_charges_e": {"N79": -1.41, "Ga91": 1.7, "Cl115": -0.61, "H116": 0.28, "sum over the atoms from the gas": -0.33}, "gap_eV": {"r²SCAN+rVV10": 3.07, "HSE06-D3(BJ)": 3.79}, "dipole_e_Å": -1.81, "other_bonds_since_the_reactants": "Ga85–Cl113, Ga86–Cl107, Ga86–Cl111, Ga89–Cl106, Ga90–Cl110, Ga92–Cl115, Ga93–Cl109, Ga93–Cl112 and 4 more formed, and N79–Ga92, Ga85–Cl108, Ga86–Cl106 and Ga90–Cl107 parted"}]}, "structures": {"about": "Positions in Å of the reacting groups and the atoms that hold them, with the vacuum along +z. The minima and saddles are r²SCAN+rVV10's. The slab is periodic in its plane, so two bonded atoms may be printed a cell apart.", "the path's start": "Ga67 3.65 6.34 12.78; N78 3.67 3.17 14.73; N79 3.63 6.32 14.70; N82 6.42 4.73 14.71; Ga89 1.80 6.42 15.45; Ga91 4.58 4.76 15.35; Ga92 4.49 7.93 15.38; Ga95 7.38 6.27 15.39; Cl110 4.65 4.81 17.52; Cl115 6.00 7.27 19.78; H116 5.48 6.36 19.02", "the saddle": "Ga67 3.67 6.34 12.85; N78 3.63 3.10 14.66; N79 3.66 6.28 15.00; N82 6.46 4.74 14.72; Ga89 1.72 6.41 15.45; Ga91 4.66 4.55 15.31; Ga92 4.60 8.09 15.46; Ga95 7.36 6.34 15.45; Cl110 5.04 3.40 17.24; Cl115 5.15 6.57 17.46; H116 4.19 6.30 16.32", "the path's end": "Ga67 3.64 6.30 12.75; N78 3.66 3.13 14.70; N79 3.52 6.08 14.72; N82 6.46 4.76 14.74; Ga89 1.70 6.38 15.40; Ga91 4.66 4.63 15.41; Ga92 4.83 8.40 16.00; Ga95 7.33 6.37 15.48; Cl110 5.11 3.34 17.27; Cl115 5.43 6.52 17.27; H116 4.06 6.92 14.94"}, "notes_on_the_results": {"doubts": ["The slab is undoped, so the field of the crystal's spontaneous polarisation isn't screened by carriers. In the pattern that was calculated for this cell, two Cl in three lean into uneven bridges.", "By the adsorbed complex, Ga86–Cl107, Ga86–Cl111 and Ga96–Cl112 formed, and Ga86–Cl106 parted too. The search didn't ask for that, and the energies include it.", "By the path's start, Ga85–Cl108 parted too. The search didn't ask for that, and the energies include it.", "Another proposed path, which might be lower, came to nothing in DFT. It reacted in another way first.", "By the path's start Cl107, Cl108, Cl111, Cl112 and Cl113 have already moved by over 1 Å, with Ga86–Cl107, Ga93–Cl112, Ga94–Cl113 and Ga95–Cl107 formed, and Ga85–Cl108, Ga90–Cl107 and Ga93–Cl111 parted. No saddle was located for that, and one may lie higher."]}, "run_times": ["search for the step's paths with the learned potential PET-MAD and D3(BJ) (116 atoms): 3,430 s on 16 vCPUs (AMD EPYC).", "starts for a second search with the learned potential PET-MAD and D3(BJ) (116 atoms): 252 s on 8 vCPUs (Intel Xeon).", "searches for saddles and their ends with a learned potential, and not DFT (116 atoms): 40 s on one shared H100.", "single points on a second search's paths with the learned potential PET-MAD and D3(BJ) (116 atoms): 82 s on 4 vCPUs (AMD EPYC).", "r²SCAN+rVV10 relaxation, with the learned potential PET-MAD choosing the steps, 7 runs (114 to 116 atoms): 64 to 187 s each on 16 vCPUs (AMD EPYC, Intel Xeon).", "r²SCAN+rVV10 single point, with a search for lower electronic states, 10 runs (114 to 116 atoms): 92 to 334 s each on 16 vCPUs (AMD EPYC, Intel Xeon).", "r²SCAN+rVV10 relaxation of a molecule in the DFT code, with the learned potential PET-MAD choosing the steps (2 atoms): 11 s on 8 vCPUs (AMD EPYC).", "r²SCAN+rVV10 single point of a molecule in the DFT code, with a search for lower electronic states (2 atoms): 14 s on 8 vCPUs (AMD EPYC).", "r²SCAN+rVV10 search for saddles and their ends in the DFT code, with the learned potential PET-MAD choosing the steps (116 atoms): 10,627 s on 16 vCPUs (Intel Xeon).", "search for the lowest product with the learned potential PET-MAD and D3(BJ) (116 atoms): 407 s on 16 vCPUs (Intel Xeon).", "rev-vdW-DF2 single point of a molecule in the DFT code, with a search for lower electronic states (2 atoms): 8 s on 8 vCPUs (AMD EPYC).", "RPBE single point of a molecule in the DFT code, with a search for lower electronic states (2 atoms): 5 s on 8 vCPUs (AMD EPYC).", "HSE06-D3(BJ) single point of a molecule in the DFT code, with a search for lower electronic states (2 atoms): 11 s on 8 vCPUs (AMD EPYC).", "ωB97M-V single point of a molecule in the DFT code, with a search for lower electronic states (2 atoms): 29 s on 8 vCPUs (AMD EPYC).", "rev-vdW-DF2 single point, with a search for lower electronic states (114 atoms): 147 s on 16 vCPUs (Intel Xeon 6975P-C).", "RPBE single point, with a search for lower electronic states (114 atoms): 225 s on 16 vCPUs (Intel Xeon).", "HSE06-D3(BJ) single point, with a search for lower electronic states (114 atoms): 1,627 s on 16 vCPUs (Intel Xeon).", "ωB97M-V single point, with a search for lower electronic states (114 atoms): 2,567 s on 16 vCPUs (AMD EPYC).", "rev-vdW-DF2 single points on 3 structures in the DFT code, with a search for lower electronic states (116 atoms): 469 s on 16 vCPUs (Intel Xeon).", "RPBE single points on 3 structures in the DFT code, with a search for lower electronic states (116 atoms): 324 s on 16 vCPUs (Intel Xeon).", "HSE06-D3(BJ) single points on 3 structures in the DFT code, with a search for lower electronic states (116 atoms): 85 s on one H100.", "ωB97M-V single points on 3 structures in the DFT code, with a search for lower electronic states (116 atoms): 194 s on one H100.", "r²SCAN+rVV10 force constants by finite differences in the DFT code, 4 runs (114 to 116 atoms): 857 to 2,357 s each on 16 vCPUs (AMD EPYC, Intel Xeon).", "r²SCAN+rVV10 force constants by finite differences in the DFT code (2 atoms): 21 s on 8 vCPUs (AMD EPYC)."]}